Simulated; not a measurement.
{"formula": "Tl3VO4", "space_group": "Imm2", "property": "large polarons", "method": {"name": "r²SCAN, by Fröhlich's model and Feynman's solution of it, from the band masses, the Born charges and the vibrations at Γ", "program": "dft", "known_error": "In our tests on six simple semiconductors and halides, the electrons' coupling lay within 20% of the value that follows from measurements in five (listed by Devreese, arXiv:cond-mat/0004497) and was half of it in CuCl (whose measured phonon we took from memory), and holes, edges of d or f bands and compounds of Pb, Bi or Po weren't tested."}, "notes": ["Spin–orbit coupling is left out. Where an edge is made of the levels of Tl, other than s levels, it can change that carrier's mass severalfold, and the other values change with the mass.", "Masses are in electron masses, at the polar phonons' energy from each band edge, and α is the Fröhlich coupling. The model leaves out short-range forces, which can trap a carrier whatever its α.", "Here k is in the reciprocal vectors of the cell that is given.", "The remaining notes are on the crystal's structure and ground state.", "A real form can lie above another if it is made at high pressure or temperature. DFT can also misrank two forms, as r²SCAN puts rutile above anatase, and hcp Co above bcc.", "In our tests on thirteen oxides of pentavalent V, the gap in r²SCAN was from 13% narrower than the measured one to 30% wider, and more often wider.", "With spin–orbit coupling a gap in r²SCAN is usually too narrow, so it needn't be nearer the real one than the gap without."], "caution": "Some of these results are doubtful; see the notes after them.", "structure": {"cell": {"a": 5.881, "b": 8.235, "c": 6.497}, "sites": [["Tl", "2a", 0, 0, 0], ["Tl", "4d", 0, 0.2351, 0.4724], ["V", "2b", 0, 0.5, 0.9577], ["O", "4c", 0.2545, 0, 0.311], ["O", "4d", 0, 0.3289, 0.1058]], "relaxed_in": "r²SCAN", "starting_structure": "a calculated one from the Materials Project"}, "values": {"electron_frohlich_coupling": null, "electron_polaron_binding_meV": null, "electron_polaron_mass_m_e": null, "hole_frohlich_coupling": 3.12, "hole_polaron_binding_meV": 105, "hole_polaron_mass_m_e": 2.0, "mean_longitudinal_polar_phonon_meV": 32}, "ground_state": {"method": "r²SCAN", "program": "dft", "energy_above_hull_meV_per_atom": 7, "magnetic_order": "none"}, "notes_on_the_results": {"notes": ["ε∞ is 5.20 and ε₀ is 20.7, and 1/ε∞ − 1/ε₀, as a mean over directions, is 0.142. The longitudinal polar modes that screen most lie between 22 and 104 meV. One mean stands for them only roughly.", "Electrons, at the zone-boundary point k = (0.5, 0.5, 0.5): the conductivity mass is 0.79, and α uses ⟨√m⟩² = 0.99. Summed over the polar modes, α is 3.10, and with a mean phonon of 32 meV the length √(ħ/2mω) is 10.9 Å. The polaron is bound by 104 meV, and its mass is 2.0. With the band's anisotropy, the coupling is taken to add to the polaron's mass as α = 4.00 would in a round band. By direction and band, the masses run from about 0.46 to 6.6 or more, so one mass stands for them only roughly. None of these numbers for the electrons counts as a value, since in r²SCAN another valley at a point near k = (0.72, 0, 0.22), or a flat stretch of the band, lies within 0.05 eV of their edge, and the model leaves that out.", "Holes, at the zone-boundary point k = (0.5, 0.5, 0): the conductivity mass is 0.93, and α uses ⟨√m⟩² = 1.0. Summed over the polar modes, α is 3.12, and with a mean phonon of 32 meV the length √(ħ/2mω) is 10.9 Å. The polaron is bound by 105 meV, and its mass is 2.0. With the band's anisotropy, the coupling is taken to add to the polaron's mass as α = 3.49 would in a round band. By direction and band, the masses run from about 0.55 to 1.7 or more, so one mass stands for them only roughly.", "The remaining notes are on the crystal's structure and ground state.", "The crystal lies 7 meV per atom above another structure of this formula, one from our own calculations in space group P6_3."]}, "run_times": {"this_property": ["r²SCAN DFPT Γ-point phonons, permittivity and Born charges with their ground state (8 atoms, 108 k-points, further k-points of its own for the field's response): 24 s on 16 vCPUs (AMD EPYC).", "r²SCAN DFPT Γ-point phonons with their ground state (8 atoms, 384 k-points): 49 s on 16 vCPUs (AMD EPYC).", "r²SCAN single point with band energies, 5 runs (8 atoms, 4×4×4 k-mesh): from 8 s (bands at 19 k-points) to 18 s (bands at 91 k-points) on 4 vCPUs (AMD EPYC), summing to 71 s.", "Together these used 24 vCPU-minutes."]}}